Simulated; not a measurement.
{"formula": "Ba2InNbO6", "space_group": "Fm-3m", "property": "point defect", "of": {"defect": "Mg on In's site"}, "method": {"name": "HSE06 supercell at one k-point, with the atoms held where r²SCAN left them after a search in PBEsol, and corrected for its size", "program": "VASP 6.6.1, with our DFT code for the band gap and the permittivities, and pydefect 0.10.1 for the correction", "known_error": "Only two deep acceptors' levels were checked, which were 0.06 and 0.13 eV deeper than measured."}, "notes": ["This Mg has no valence electron left to give once the defect's charge is −1, so at +1 the further holes are on the host's atoms. Only the nearest neighbours are listed, so longer bonds may be left out.", "In such a compound of Nb, HSE06's gap may be too wide as well as too narrow, and the levels' depths err with it.", "The remaining notes are on the crystal's structure and ground state.", "In a wide-gap oxide of Ti, V, Nb, Ta, Mo or W, the gap in r²SCAN is typically 0 to 15% below the measured edge of absorption, by our tests."], "caution": "Some of these results are doubtful; see the notes after them.", "values": {"host_band_gap_eV": 5.12, "stable_charges": null, "transition_levels": [{"charges": "+2/+1", "above_valence_band_eV": null, "below_conduction_band_eV": null}, {"charges": "+1/-1", "above_valence_band_eV": null, "below_conduction_band_eV": null}]}, "structure": {"cell": {"a": 8.307}, "sites": [["Ba", "8c", 0.25, 0.25, 0.25], ["In", "4a", 0, 0, 0], ["Nb", "4b", 0.5, 0.5, 0.5], ["O", "24e", 0.2603, 0, 0]], "relaxed_in": "r²SCAN", "starting_structure": "a calculated one from the Materials Project"}, "ground_state": {"method": "r²SCAN", "program": "our DFT code", "energy_above_hull_meV_per_atom": 0, "magnetic_order": "none"}, "notes_on_the_results": {"notes": ["Charges from +3 to −1 were calculated, in a supercell of 60 atoms whose images lie 10.2 Å apart. There, at one mean-value k-point, away from Γ, VASP relaxed 15 defect structures with PBEsol, and then, with r²SCAN, the best at each charge that the defect held. A relaxation stops, often at its first step in the second functional, once it is predicted to gain under 4 meV more in the first or 8 meV in the second, and that gain is counted. One that runs out of steps may have up to 50 meV left. The size correction (after Kumagai and Oba) uses a static permittivity of 29.", "VASP then ran HSE06 on five of the defect's structures and on the perfect cell, with the atoms held. Those are the states that were stable in r²SCAN or might become so, and the hybrid hasn't tested any other charge. The valence-band top is the perfect cell's highest level, moved by r²SCAN's step from its k-point to the true top, and the gap of 5.1 eV is HSE06's by our DFT code.", "The study in r²SCAN has these doubts. The closed shell at a charge of +1 came out unstable beside a stable open one, from whose structure it wasn't started. So a lower form or spin of it may have been missed, and its energy and levels aren't settled. The hybrid ran only on its structures, so a level beside a charge of +1 isn't settled here either.", "As the Fermi level rises through the gap, the defect's charge seems to go from +2 to +1, then −1. (+2/+1) isn't settled, and came out 0.80 eV above the valence-band top and 4.32 eV below the conduction-band bottom. (+1/−1) isn't settled, and came out 0.81 eV above the valence-band top and 4.32 eV below the conduction-band bottom. It takes more than one electron at once (negative U), and there the charge 0 lies 0.25 eV higher.", "Counting from the valence-band top, the study from r²SCAN's energies, in the same gap, has (+2/−1) at 0.76 eV. Not all of that study's levels are settled.", "At a charge of −1, it has 6 O at 2.13 Å, where In had 6 O at 2.16 Å. At a charge of +1, it has 6 O at 1.97 to 2.17 Å, where In had 6 O at 2.16 Å, and one O atom has moved 1.3 Å off its site, and two O have formed a bond of 1.53 Å. At a charge of +2, with one unpaired electron and 86% of the atoms' spin on two O, it has 6 O at 1.94 to 2.15 Å, where In had 6 O at 2.16 Å, and lies 0.3 Å off the site, and one O atom has moved 1.4 Å off its site, and two O have formed a bond of 1.40 Å.", "At a charge of +2, HSE06 leaves a force of 2.7 eV/Å, net of any in the perfect cell, on an atom, so that state might gain up to some tenths of an eV by relaxing."]}, "run_times": {"this_property": ["Our DFT code, r²SCAN single point (10 atoms, 4×4×4 k-mesh): 7 s on 4 vCPUs (AMD EPYC).", "Our DFT code, HSE06 single point (10 atoms, 4×4×4 k-mesh): 28 s on 16 vCPUs (AMD EPYC).", "Our DFT code, r²SCAN single point with band energies (10 atoms, 5×5×5 k-mesh, bands at 4 k-points): 13 s on 4 vCPUs (AMD EPYC).", "Our DFT code, r²SCAN DFPT Γ-point phonons, permittivity and Born charges with their ground state (10 atoms, 4×4×4 k-mesh, further k-points of its own for the field's response): 39 s on 4 vCPUs (AMD EPYC).", "pydefect, finite-size charge corrections, 23 runs: 1 to 3 s each on 4 vCPUs (AMD EPYC), summing to 47 s.", "Its runs, timed or not, include those on the perfect crystal, and the semilocal search for the defect's structures."]}}